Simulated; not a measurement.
{"formula": "LaCe2Pd4Si4", "space_group": "Immm", "property": "orbital make-up of the electronic states", "method": {"name": "r²SCAN, with Löwdin's projections of the states", "program": "our DFT code", "known_error": "In our tests on 61 crystals, our DFT code and VASP agreed within 0.05 eV on a centre and 1 point on a share nine times in ten, but another choice of orbitals often changes a share by 10 to 60% of itself, and typically moves a centre by 0.1 eV, or by 0.3 for an early metal's d and 0.7 for a metal's p."}, "notes": ["Our DFT code projects the states on free atoms' orbitals, made orthogonal by Löwdin's method, and our own script averages over energy, so counts and shares are approximate.", "A shell's centre is the mean energy of the middle 80% of its filled states, over all its element's atoms, and its marks are the means around their 10% and 90% points. Its count includes its share of the bonds, so a formally empty shell has one too.", "Energies are from the Fermi level, and states are counted down to −12 eV, or −17 for La 5d, Ce 5d and Si 3p. A shell may have gaps between its marks, so its centre is a mean and needn't be a level. Weight in a distant band can pull a mark far out, and the centre too.", "Densities of states are of both spins, and are converged to about 5%, except beside narrow peaks and in dips. Those at the Fermi level are averaged over about 0.1 eV, so beside a steep edge they take in its tail.", "The rest of the states lies in shells that aren't named, such as most elements' outer s, or in no orbital, as between the atoms. Most metals' empty p shells aren't projected on, so their neighbours' counts and shares take in part of that weight.", "The d shells of La and Ce are wide enough to take in part of the neighbours' states, so their weight in the filled states and at the Fermi level can be too high.", "The f shell of La is empty in the free atom, so its count is mixed in from other states, and its weight in the filled states and at the Fermi level depends much on the projection.", "These states are calculated without spin–orbit coupling, which would split Ce 4f.", "The remaining notes are on the crystal's structure and ground state.", "r²SCAN leaves the 4f electron of trivalent Ce at the Fermi level, which can make an insulator a metal. A partly filled 4f shell has several states in r²SCAN, and a calculation can end in one that is up to 0.1 eV per atom above the lowest.", "r²SCAN can give a metal moments that are too large, or that the real one lacks, and can choose the wrong order."], "structure": {"cell": {"a": 4.232, "b": 4.275, "c": 24.431}, "sites": [["La", "2a", 0, 0, 0], ["Ce", "4j", 0.5, 0, 0.353], ["Pd", "4i", 0, 0, 0.2485], ["Pd", "4j", 0.5, 0, 0.0994], ["Si", "4i", 0, 0, 0.4503], ["Si", "4j", 0.5, 0, 0.1984]], "relaxed_in": "r²SCAN", "starting_structure": "a calculated one from the Open Quantum Materials Database"}, "values": {"filled_shells": {"La 5d": {"electrons_per_atom": 2.1, "centre_eV": -2.39, "lower_mark_eV": -7.2, "upper_mark_eV": -0.3}, "La 4f": {"electrons_per_atom": 0.2, "centre_eV": -1.71, "lower_mark_eV": -4.9, "upper_mark_eV": -0.2}, "Ce 5d": {"electrons_per_atom": 2.1, "centre_eV": -2.46, "lower_mark_eV": -7.0, "upper_mark_eV": -0.3}, "Ce 4f": {"electrons_per_atom": 1.1, "centre_eV": -0.37, "lower_mark_eV": -1.9, "upper_mark_eV": -0.1}, "Pd 4d": {"electrons_per_atom": 9.2, "centre_eV": -3.76, "lower_mark_eV": -5.2, "upper_mark_eV": -2.2}, "Si 3p": {"electrons_per_atom": 2.9, "centre_eV": -2.83, "lower_mark_eV": -5.5, "upper_mark_eV": -0.5}}, "states_at_the_fermi_level_per_eV_per_atom": 0.72, "mean_states_per_eV_per_atom_in_ranges_from_the_fermi_level": {"−1.5 to 0 eV": 0.71, "−0.3 to 0 eV": 0.94, "0 to 0.3 eV": 0.68, "0 to 1.5 eV": 1.31}, "shares_at_the_fermi_level_percent": {"Si 3p": 25, "Ce 4f": 25, "Ce 5d": 20, "Pd 4d": 14, "La 5d": 8, "La 4f": 1, "the rest": 8}, "states_at_the_fermi_level_per_eV_per_atom_of_its_element": {"La 5d": 0.67, "La 4f": 0.062, "Ce 5d": 0.79, "Ce 4f": 0.97, "Pd 4d": 0.27, "Si 3p": 0.49}}, "ground_state": {"method": "r²SCAN", "program": "our DFT code", "energy_above_hull_meV_per_atom": 0, "magnetic_order": "antiferromagnetic"}, "notes_on_the_results": {"notes": ["Within 1.5 eV of the Fermi level the density of states, per eV and atom and averaged over about 0.1 eV, is highest (4.32) at the upper end of that range. Within 1.5 eV of the Fermi level it is lowest (0.44) at −1.40 eV."]}, "run_times": {"this_property": ["Our DFT code, r²SCAN single point with density of states (22 atoms, 216 k-points, 720-point k-mesh for the density of states, spin-polarised): 90 s on 16 vCPUs (AMD EPYC)."]}}